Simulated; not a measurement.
{"formula": "Ta2InB", "space_group": "P6_3/mmc", "property": "optical response and colour of a metal", "method": {"name": "r²SCAN", "program": "dft", "known_error": "In our tests on 21 metals, its reflectance near 633 nm missed the measured one by 4 percentage points in the median, but by 19 to 28 in copper, TiN and AuAl₂, and in an earlier test by 38 in VN."}, "notes": ["The spectrum is that of independent particles, without local fields or spin–orbit coupling. The free electrons' damping isn't calculated, but taken as 0.1 eV. The transitions between bands are smeared by 0.1 eV, and their lifetimes, which would smooth peaks and dips, are left out.", "A reflectance is a flat surface's at normal incidence, and the colour is that of its mirror reflection in daylight. They and ε are means over polarisations. The film is free-standing and has that mean ε, and the sunlight is AM1.5G. The sphere is far smaller than the wavelength, and a value for a range is a mean over photon energy. The dip is the lowest clear local minimum from 390 to 750 nm, and its place is only rough.", "The lowest plasmon is taken as the first energy at which ε₁ rises through zero with an ε₂ under 2, or under 5 if that zero is sharp. The strongest peak of energy loss can lie far higher. Over 8 eV ε₁ often grazes zero, so the plasmon can be many eV wide, and another zero could have counted. Its energy hasn't been tested against measurement."], "values": {"unscreened_plasma_energy_of_free_electrons_eV": 3.48, "polarisation_of_plasmon_and_onset": "none, as they are those of the mean ε", "lowest_plasmon_eV": 19.18, "interband_onset_eV": null, "reflectance_percent": {"450 nm": 44, "550 nm": 44, "633 nm": 47, "650 nm": 47}, "permittivity_at_633_nm": {"ε1": 5.4, "ε2": 17}, "dip_in_reflectance": {"wavelength_nm": 490, "reflectance_percent": 43}, "interband_ε2": {"0.5 eV": 27, "0.75 eV": 33, "1 eV": 29, "1.25 eV": 26, "1.5 eV": 22, "2 eV": 16, "3 eV": 16, "5 eV": 12}, "colour_CIELAB": {"L*": 73, "a*": 2, "b*": 1, "C*": 2}, "sunlight_absorbed_by_an_opaque_piece_percent": 49, "daylight_through_a_10_nm_film_percent": 28, "width_of_hyperbolic_range_eV": 0.0, "absorption_of_a_small_sphere_in_water_um2_per_um3": {"400 to 700 nm": 11, "700 to 1350 nm": 5.1}, "mean_interband_ε2_from_800_to_2500_nm": 29}, "structure": {"cell": {"a": 3.209, "c": 14.545}, "sites": [["Ta", "4f", "1/3", "2/3", 0.5849], ["In", "2c", "1/3", "2/3", 0.25], ["B", "2a", 0, 0, 0]], "relaxed_in": "r²SCAN", "starting_structure": "a calculated one from the Open Quantum Materials Database"}, "ground_state": {"method": "r²SCAN", "program": "dft", "energy_above_hull_meV_per_atom": 7, "magnetic_order": "none"}, "notes_on_the_results": {"notes": ["The mean ε₁ first rises through zero at 0.51 eV, but with an ε₂ of 37 that is too damped to count as a plasmon. The lowest zero that is sharp, or has little loss, is the plasmon at 19.18 eV.", "Up to 8 eV, the mean ε₂ of the transitions between bands has local peaks of 33 at 0.7 eV and 18 at 3.7 eV. It is already over 1 at 0.3 eV, the lowest energy that is looked at, so no onset is given. A clear window, in which it stays under 1 just above the plasmon, is looked for only where the plasmon lies under 5 eV.", "At 633 nm, depending on the polarisation, it reflects 48% across c and 43% along c, a contrast of 6 points by the unrounded values.", "The absorption of a small sphere of it in water has no strong, clear peak between 0.5 and 5 eV, but rises to 43 μm² per μm³ by 5 eV. The sphere's plasmon needs ε₁ near −3.5 and a small ε₂.", "From 4.51 eV to 5.11 eV, ε₁ is negative for one polarisation and positive for another, and that is the widest of several such stretches. But to count as hyperbolic it has to be larger in size than ε₂ in both, and no such range is 0.05 eV wide. Within that stretch it comes nearest at 4.80 eV, where ε is 0.36 + 12i across c and −1.7 + 12i along c."]}, "run_times": {"this_property": ["r²SCAN single point with independent-particle optics (8 atoms, 588 k-points, 103 bands, k·p interpolation between the k-points): 54 s on 4 vCPUs (AMD EPYC)."]}}